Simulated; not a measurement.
{"formula": "LiTaO3", "space_group": "R3c", "property": "the gap and the moments in a hybrid functional", "method": {"name": "a hybrid functional, starting from the crystal as relaxed in r²SCAN", "program": "dft", "settings": {"hybrid": "PBE0"}, "run_in": "PBE0", "as_run": ["The DFT code calculated the crystal as relaxed in r²SCAN, with no atom moved, in PBE0, which has 25% exact exchange at every range, with the rest of exchange and correlation from PBE."], "in_general": "Bands and any moments are made self-consistent in the hybrid from the ground state's magnetic order, with atoms held and without spin–orbit coupling. The less a crystal screens, the more exact exchange it needs. In our tests against 125 nonmagnetic solids' measured gaps, HSE06 was mostly nearer where PBE0 gave under 5 eV, which averaged 0.5 too wide. PBE0 was nearer above. Beyond 6.5 eV both fell short. The DFT code gives the levels and the moments, and our own scripts find the band edges among them."}, "notes": ["The DFT code calculated the crystal as relaxed in r²SCAN, with no atom moved, in PBE0, which has 25% exact exchange at every range, with the rest of exchange and correlation from PBE."], "values": {"band_gap_by_PBE0_in_eV": 6.19}, "structure": {"cell": {"a": 5.136, "c": 13.8}, "sites": [["Li", "6a", 0, 0, 0], ["Ta", "6a", 0, 0, 0.2168], ["O", "18b", 0.0471, 0.3437, 0.2856]], "relaxed_in": "r²SCAN", "starting_structure": "a measured one from the Crystallography Open Database"}, "notes_on_the_results": {"notes": ["Band gap (PBE0): 6.19 eV, indirect, from a point near k = (0.01, 0.03, 0.47) to Γ. At their nearest, the two edges' k-points lie 0.22 Å⁻¹ apart. The least direct gap is 6.21 eV, at Γ. r²SCAN's own gap is 4.36 eV, and its least direct gap is 4.39 eV. Here k is in the reciprocal axes of the conventional cell."]}, "run_times": {"this_calculation": ["PBE0 single point with band energies (10 atoms, 4×4×4 k-mesh, bands at 3 k-points): 12 s on 16 vCPUs (AMD EPYC)."]}}